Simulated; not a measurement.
{"formula": "KNa2P", "space_group": "Pmmn", "property": "electric field gradients and quadrupole couplings", "method": {"name": "r²SCAN+rVV10", "program": "dft", "known_error": "In our tests on 74 crystals, 83 quadrupole couplings of various elements lay typically 10% from the measured ones, and within 25% four times in five, though small ones can be far off."}, "notes": ["The gradients are for atoms at rest. Vzz is the tensor's principal value of largest size. A coupling is the size of eQVzz/h, for the isotope's tabulated quadrupole moment Q (Stone, IAEA, INDC(NDS)-0833, 2021)."], "caution": "Some of these results are doubtful; see the notes after them.", "structure": {"origin_choice": 2, "cell": {"a": 4.912, "b": 6.455, "c": 6.925}, "sites": [["K", "2a", 0.25, 0.25, 0.0661], ["Na", "4e", 0.25, 0.023, 0.6186], ["P", "2b", 0.25, 0.75, 0.2835]], "relaxed_in": "r²SCAN+rVV10", "starting_structure": "a calculated one from the Alexandria database"}, "values": {"sites": {"K": {"Vzz_1e21_V_per_m2": -0.87, "asymmetry": 0.5, "isotope": "39K", "quadrupole_coupling_size_MHz": 1.27, "highest_NQR_line_MHz": 0.663}, "Na": {"Vzz_1e21_V_per_m2": 2.18, "asymmetry": 0.13, "Vzz_axis": "at 79° to its shortest bond (to P)", "isotope": "23Na", "quadrupole_coupling_size_MHz": 5.49, "highest_NQR_line_MHz": 2.75}, "P": {"Vzz_1e21_V_per_m2": -1.7, "asymmetry": 0.86}}}, "ground_state": {"method": "r²SCAN+rVV10", "program": "dft", "energy_above_hull_meV_per_atom": 27, "magnetic_order": "none"}, "notes_on_the_results": {"notes": ["Among the atoms of Na, Vzz lies along 2 different directions.", "Where the asymmetry is near 1, Vzz's sign and axis say little.", "The remaining notes are on the crystal's structure and ground state.", "Another structure of this formula, one built by analogy with a form of KNa₂Sb, in space group Fm-3m, lies 11 meV per atom below the crystal.", "At its size, the gap in r²SCAN+rVV10 is typically 20 to 40% too narrow, by our tests, and can be under half the real one."]}, "run_times": {"this_property": ["r²SCAN+rVV10 single point with electric field gradients (8 atoms, 180 k-points): 11 s on 4 vCPUs (Intel Xeon)."]}}